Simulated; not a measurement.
{"material": "amorphous Co₅₀Fe₂₅Si₂₅", "nominal_atomic_percent": {"Co": 50.0, "Fe": 25.0, "Si": 25.0}, "how_its_cells_were_made": "The learned potential PET-OMat-S 1.0 cooled 4 melts of about 100 atoms (starting temperature 1700 to 1800 K) at 19 to 57 K/ps, with its pressure corrected to DFT's, to 45% of their starting temperature, and then to 300 K in a few ps. VASP, in r²SCAN at one k-point, with collinear spin from a ferromagnetic start, then relaxed each glass's atoms and volume at 0 K. So fast a quench leaves more disorder than a real glass has, and the composition may really crystallise or unmix.", "cell": "Number 4 of 4. One cell's values scatter about the glass's.", "atoms_in_the_cell": {"Co": 50, "Fe": 25, "Si": 25}, "structure": {"method": "A learned potential's quench, relaxed in r²SCAN by VASP.", "cubic_cell_side_angstrom": 10.431, "positions_angstrom": {"Co": [[4.35, 0.9, 3.05], [7.83, 5.73, 7.9], [1.4, 8.07, 1.44], [7.47, 7.51, 3.14], [1.92, 6.95, 4.1], [7.83, 1.11, 4.98], [9.24, 3.08, 5.64], [2.56, 2.09, 6.75], [10.33, 9.67, 7.96], [3.32, 2.47, 4.46], [8.57, 7.86, 9.38], [0.37, 4.14, 9.45], [4.04, 6.57, 5.78], [2.42, 3.67, 0.59], [4.31, 5.29, 9.48], [5.52, 1.9, 5.06], [9.53, 8.58, 1.47], [3.82, 0.13, 5.5], [0.64, 4.64, 4.11], [7.9, 3.83, 2.08], [5.6, 7.0, 1.56], [3.01, 9.68, 2.03], [0.39, 8.13, 6.24], [5.26, 7.9, 3.9], [7.35, 8.79, 5.31], [6.87, 1.48, 2.74], [0.82, 4.03, 6.86], [1.13, 0.12, 5.79], [4.13, 5.72, 3.61], [9.77, 10.39, 10.17], [8.84, 2.1, 9.47], [9.2, 1.54, 1.57], [2.7, 5.6, 7.76], [8.65, 1.27, 7.26], [10.28, 6.29, 0.34], [6.37, 6.59, 9.67], [6.2, 4.68, 0.68], [2.04, 7.92, 8.27], [4.52, 3.45, 7.75], [1.18, 2.38, 2.64], [10.22, 6.66, 2.74], [1.85, 5.83, 1.94], [9.47, 5.65, 6.06], [7.2, 3.42, 4.34], [2.84, 4.48, 5.5], [10.14, 0.84, 3.94], [6.29, 1.54, 8.89], [5.49, 5.53, 7.22], [7.49, 0.2, 0.54], [5.21, 1.33, 0.86]], "Fe": [[8.73, 5.23, 3.84], [6.89, 2.97, 6.78], [5.54, 9.49, 1.91], [6.54, 0.04, 6.79], [4.05, 5.27, 1.3], [0.68, 0.05, 1.74], [5.99, 8.95, 9.71], [8.35, 9.9, 3.13], [2.68, 8.5, 5.95], [10.38, 4.27, 1.58], [8.53, 4.59, 10.02], [6.59, 8.0, 7.66], [4.3, 9.59, 8.1], [8.15, 6.14, 1.35], [5.16, 3.21, 2.63], [9.3, 7.62, 4.57], [6.94, 6.36, 5.46], [0.48, 1.75, 8.04], [0.03, 6.26, 8.28], [0.72, 8.97, 3.8], [3.64, 7.74, 10.41], [1.85, 10.06, 9.95], [5.19, 4.27, 5.15], [3.3, 1.51, 9.28], [0.72, 2.01, 0.09]], "Si": [[2.35, 3.5, 8.57], [5.09, 8.65, 6.02], [6.41, 4.19, 8.9], [7.93, 10.04, 8.71], [4.59, 3.19, 10.31], [7.11, 2.5, 0.5], [0.99, 2.44, 5.15], [5.96, 10.2, 4.19], [9.37, 9.94, 5.69], [0.36, 8.27, 9.81], [2.21, 10.37, 7.64], [9.41, 2.88, 3.43], [4.64, 1.33, 7.23], [4.36, 7.27, 8.2], [1.32, 6.13, 6.08], [2.84, 1.46, 1.24], [4.12, 10.07, 10.42], [2.01, 5.88, 10.01], [6.36, 5.4, 3.08], [7.39, 8.35, 0.96], [8.73, 7.69, 6.99], [9.18, 3.83, 7.79], [2.13, 0.52, 3.81], [2.68, 4.02, 2.98], [3.5, 7.54, 2.4]]}}, "density": {"method": "The volume that VASP's r²SCAN gave after the learned potential's quench.", "known_error": "Against 31 measured amorphous metals it was 3% high on average, and its root-mean-square error in a change was 9%.", "g_per_cm3": 7.38}}